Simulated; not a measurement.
{"formula": "Cu2GeS3", "space_group": "Cc", "property": "the elastic constants, and the bulk, shear and Young's moduli", "method": {"name": "small strains, starting from the crystal as relaxed in PBE", "program": "our DFT code", "run_in": "PBE", "as_run": ["Our DFT code strained the relaxed crystal, in PBE."], "in_general": "The cell is strained slightly along each independent direction, its atoms are relaxed, and the elastic constants are read from the stresses, in the ground state's own method and magnetic order. The moduli are Hill's means for a dense polycrystal at 0 K. They say how a perfect crystal gives at first, and nothing of when it yields or breaks. Our DFT code, VASP or ABINIT gives the forces and stresses, and our own scripts fit the constants to them. Outside our DFT code they also relax the atoms, and they correct VASP's stress for its cutoff."}, "notes": ["Our DFT code strained the relaxed crystal, in PBE."], "values": {"bulk_modulus_in_GPa": 72, "shear_modulus_in_GPa": 34, "Young's_modulus_in_GPa": 87}, "structure": {"cell": {"a": 6.492, "b": 11.317, "c": 6.533, "beta": 109.2}, "sites": [["Cu", "4a", 0, 0.0839, 0], ["Cu", "4a", 0.007, 0.2518, 0.5], ["Ge", "4a", 0.0208, 0.4122, 0.0184], ["S", "4a", 0.3797, 0.0835, 0.1313], ["S", "4a", 0.3827, 0.2487, 0.6282], ["S", "4a", 0.3876, 0.4151, 0.1263]], "relaxed_in": "PBE", "starting_structure": "a calculated one from the Materials Project"}, "notes_on_the_results": {"notes": ["Elastic constants in GPa (atoms relaxed under strains of about 1%, x along a and y in the plane of a and b): C₁₁ = 130, C₁₂ = 48.5, C₁₃ = 40.7, C₂₂ = 130, C₂₃ = 41.8, C₃₃ = 127, C₄₄ = 27.7, C₅₅ = 28.5, C₆₆ = 38.8, C₁₅ = 12.1, C₂₅ = −11.8, C₃₅ = 0.8, C₄₆ = −10.8.", "A polycrystal, by Hill's mean: bulk modulus 72.0 GPa, shear modulus 33.6 GPa, Young's modulus 87.3 GPa, Poisson's ratio 0.30."]}, "run_times": {"this_calculation": ["Our DFT code, PBE relaxation in a fixed cell for the elastic constants, 8 runs (12 atoms, 11×11×11 k-mesh): from 1.7 min (5 steps) to 9.4 min (6 steps) on 16 vCPUs, summing to 37 min."]}}